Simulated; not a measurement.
{"formula": "Ba3Lu2O6", "space_group": "I4/mmm", "property": "Seebeck coefficient against doping and temperature", "of": {"carriers": "holes"}, "method": {"name": "Boltzmann equation at a constant relaxation time, on HSE06's bands with spin–orbit coupling", "program": "The DFT code and BoltzTraP2 26.3.1", "known_error": "In our only tests with gaps over 1 eV in r²SCAN, on three oxides and TiCoSb, whose gaps reach 2.2 eV, it fell short of all 14 measured coefficients, typically by a third. Our tests had bands that were fitted to HSE06's levels at fewer k-points. Our checks add no k-points between the lines that a note describes, so a value can occasionally be off by several times what they show, above all where many bands cross near an edge, as in a supercell."}, "notes": ["Each mass is that of one parabolic band with as many holes and the same conductivity or Seebeck coefficient.", "While one sign of carrier conducts, the coefficient depends on how the relaxation time changes with energy, and not on its length. The second set of values has scattering in proportion to the density of states, which in doped crystals missed measurements by more, nearly always falling short, and sometimes had the wrong sign.", "Doping only moves the Fermi level in the static crystal's bands, which is crude at 10²¹ per cm³. Phonon drag and polarons are left out, and whether the crystal can be so doped or so heated isn't calculated.", "The remaining notes are on the crystal's structure and ground state.", "The gap in r²SCAN is typically 20 to 30% too narrow, by our tests."], "caution": "Some of these results are doubtful; see the notes after them.", "structure": {"cell": {"a": 4.296, "c": 21.443}, "sites": [["Ba", "2a", 0, 0, 0], ["Ba", "4e", 0, 0, 0.1825], ["Lu", "4e", 0, 0, 0.3982], ["O", "4e", 0, 0, 0.3021], ["O", "8g", 0, 0.5, 0.0838]], "relaxed_in": "r²SCAN", "starting_structure": "a calculated one, made by putting other elements into a structure from the Materials Project or the Crystallography Open Database and relaxing it with the learned potential PET-OMat"}, "values": {"net_doping_per_cm3": [1e+18, 1e+19, 1e+20, 1e+21], "seebeck_coefficient_microvolt_per_K": {"300 K": [639, 442, 255, 144], "600 K": [791, 593, 397, 219], "900 K": [840, 642, 444, 250]}, "seebeck_coefficient_with_scattering_by_density_of_states_microvolt_per_K": {"300 K": [561, 362, 164, 22], "600 K": [679, 481, 286, 125], "900 K": [759, 561, 365, 186]}, "seebeck_coefficient_by_axis_microvolt_per_K": {"a": {"300 K": [639, 442, 255, 145], "600 K": [791, 593, 397, 219], "900 K": [840, 642, 444, 250]}, "c": {"300 K": [null, null, null, null], "600 K": [null, null, null, null], "900 K": [null, null, null, null]}}, "conductivity_over_relaxation_time_1e18_per_ohm_m_s": {"300 K": [0.016, 0.16, 1.5, 12], "600 K": [0.012, 0.12, 1.2, 11], "900 K": [0.01, 0.1, 1.0, 9.8]}, "conductivity_over_relaxation_time_by_axis_1e18_per_ohm_m_s": {"a": {"300 K": [0.024, 0.24, 2.3, 17], "600 K": [0.018, 0.18, 1.8, 16], "900 K": [0.015, 0.15, 1.5, 15]}, "c": {"300 K": [null, null, null, null], "600 K": [null, null, null, null], "900 K": [null, null, null, null]}}, "fermi_level_below_the_valence_band_top_eV": {"300 K": [-0.13, -0.07, 0.0, 0.08], "600 K": [-0.33, -0.21, -0.09, 0.04], "900 K": [-0.56, -0.38, -0.2, -0.01]}, "conductivity_mass_in_electron_masses": {"300 K": [1.8, 1.8, 1.8, 2.4], "600 K": [2.4, 2.4, 2.4, 2.6], "900 K": [2.8, 2.8, 2.8, 2.9]}, "seebeck_mass_in_electron_masses": {"300 K": [3.1, 3.1, 3.3, 5.8], "600 K": [5.0, 5.0, 5.1, 5.6], "900 K": [4.9, 4.9, 4.9, 4.9]}, "highest_power_factor_over_relaxation_time_1e10_W_per_m_K2_s": {"300 K": 24, "600 K": 52, "900 K": 61}, "doping_at_that_power_factor_per_cm3": {"300 K": 1e+21, "600 K": 1e+21, "900 K": 1e+21}, "seebeck_coefficient_at_that_power_factor_microvolt_per_K": {"300 K": 144, "600 K": 219, "900 K": 250}, "gap_of_these_bands_eV": 3.87}, "ground_state": {"method": "r²SCAN", "program": "dft", "energy_above_hull_meV_per_atom": 16, "magnetic_order": "none"}, "notes_on_the_results": {"notes": ["HSE06's levels were calculated at every k-point. A rough fit to them, from r²SCAN's bands, served only to choose the first of those k-points.", "The bands have a gap of 3.87 eV, against a gap of 2.55 eV in r²SCAN with spin–orbit coupling.", "Within 0.3 eV of their top, the valence bands have maxima at the zone-boundary point k = (0.5, 0.5, 0) (one valley), at the zone-boundary point k = (0, 0, 1) (one valley, 0.04 eV lower), at Γ (one valley, 0.07 eV lower), at the zone-boundary point k = (0.5, 0.5, 0.5) (one valley, 0.10 eV lower) and further off at other points. Here k is in the reciprocal axes of the conventional cell. Valleys with a barrier of under 15 meV between them count as one. Where two bands cross, the interpolation can make the crossing look like a valley.", "The sums count the calculated bands' states within 1.2 eV of the band edges, with BoltzTraP2's limit on the Fermi function's argument (fd._FD_XMAX) set to 60. For the second set, our script finds the mean squared velocity at each energy in bins of 0.005 meV, on up to eight randomly shifted k-meshes.", "BoltzTraP2 interpolated the bands from 244 k-points that symmetry leaves distinct, and misses further points near the edges by about 1 meV. The crystal's lattice planes lie up to 10.7 Å apart, so each k-point near a band edge was put on a line of 12 across the zone, at right angles to those planes. As a check, the sums were repeated with lines of half as many, and with a Fourier series that is smoother from one line to the next, each time with other random shifts. That changes the given tables of Seebeck coefficients and conductivities by 3% or less, with a coefficient's size taken as at least 86 μV/K and at most 500. Any that it changes by over 5%, or doesn't give, is null, as is an axis's coefficient wherever its conductivity is. So is any mass or power factor that rests on one, or itself changes by over 10%, or whose best doping isn't settled.", "The values without an axis are for grains of all orientations side by side. It can conduct under 5% as well along c as it does at best, so the coefficient there is of little use.", "The highest power factor is sought among the dopings of 10¹⁷ to 10²¹ per cm³ that give the coefficient the carriers' own sign, and leave the Fermi level within 0.5 eV of the gap. At 300, 600 and 900 K it is still rising at one of those limits."]}, "run_times": {"this_property": ["r²SCAN+SOC single point with band energies, 3 runs (11 atoms, 64 k-points): from 14 s (bands at 30 k-points) to 26 s (bands at 88 k-points) on 16 vCPUs (AMD EPYC), summing to 54 s.", "r²SCAN+SOC single point with band energies (11 atoms, 64 k-points, bands at 6 k-points): 20 s on 4 vCPUs (AMD EPYC).", "Gaussian-process model of a hybrid's correction to the bands, 4 runs: 1 to 3 s each on 4 vCPUs, summing to 8 s.", "HSE06+SOC single point with band energies, 7 runs (11 atoms, 25 k-points, light settings): from 98 s (bands at 12 k-points) to 9.8 min (bands at 67 k-points) on 16 vCPUs, summing to 34 min.", "BoltzTraP2, band interpolation and Boltzmann transport, 3 runs (11 atoms, 13 bands): from 19 s to 23 s (both of those: 244 irreducible k-points) on 4 vCPUs (AMD EPYC), summing to 62 s.", "BoltzTraP2, band interpolation and search for valleys (11 atoms, 13 bands, 106 irreducible k-points): 3 s on 4 vCPUs (AMD EPYC).", "Together these used 9.5 vCPU-hours."]}}